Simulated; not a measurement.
{"film": "amorphous Zr₂Al₂O₇", "guest": "Cu", "method": "Plane-wave PAW DFT in our DFT code, at Γ, in fixed periodic cells with one added atom of the guest. Many starts were proposed by a learned potential, and r²SCAN found every structure here, with a cutoff of 330 eV, coarse grids and a held total spin. Energies are single points at those structures, with a free spin and the program's search for lower electronic states, in r²SCAN, r²SCAN+rVV10 and PBEsol at 570 eV, and in HSE06 and DD-PBE0 at 510 eV. (The cutoffs are smooth, and the program's warnings quote their upper ends, 10% higher.) Another method may prefer another site, spin or path than r²SCAN's. DD-PBE0 is PBE0 with 1/ε∞ of exact exchange, here 0.26. A full shell with a wide gap was tested for a magnetic state only in r²SCAN. There is no spin–orbit coupling, and no thermal or zero-point term. A cell's highest filled and lowest empty Kohn–Sham levels are given where they lie at the guest, shifted for its images, which can put them outside the gap.", "cells": "The film is modelled by 6 periodic cells, with no surface, which were chosen from 8 for a low energy and a wide gap. First the learned potential PET-MAD-S 1.6 quenched them from the melt at a median rate of about 60 K/ps, with springs to keep hot anions from pairing. r²SCAN, in an earlier build of our DFT code, then aged each by keeping whichever of over 100 local disturbances lowered it, and r²SCAN+rVV10 relaxed it to zero stress. This record uses 2 of them.", "check_against_measurements": "We found no measured energy of solution or charge level to check these against. Ten ions' bonds in silica, two silicate glasses and As₂Se₃ were a mean of 3.7% from those in X-ray absorption, and mostly too long, which missed our mark of 3%. The measured ions have compensating charges nearby, which these lack, and six are in a glass of another composition.", "known_errors": "Cells scatter by a median 0.14 eV, and in 10 trials another seed's first search moved the stablest energy by a mean of 0.15 eV (each about 6% of a typical one), and at worst by 0.65 eV. In cells four times as large, 9 energies at charge +1 moved by a mean of 0.02 eV (about 1%), 16 at +2 by 0.10 eV (2%), and 10 at higher charges by 0.25 eV (5%), and at worst by 0.53 eV. About a tenth of charged sites have a potential that is centred away from the guest, and can be further off. VASP's r²SCAN, at the same structures, differed from 21 energies of solution by a mean of 0.04 eV (1.5%). A search twice as hard found a site over 0.1 eV lower for 16 of 81 charges, and ended that much higher for 3. Real films have rarer and deeper sites, and other defects, than a few small cells do, and their density may differ.", "film_alone": {"atoms_in_a_cell": {"Al": 20, "O": 70, "Zr": 20}, "density_g_per_cm3": 4.74, "r²SCAN_permittivity_at_Γ_as_a_median_of_three_cells": {"static": 15.85, "optical": 3.91}, "gap_at_Γ_eV": {"r²SCAN": 4.27, "r²SCAN+rVV10": 4.26, "PBEsol": 3.74, "HSE06": 5.4, "DD-PBE0": 6.26}}, "definitions": "An energy of solution is that of moving one atom from its own crystal (fcc Cu, relaxed in each semilocal method on a dense mesh), or from the vacuum, to the lowest site found in a cell. Any electrons go to or from the middle of that method's gap. A real contact sets another Fermi level, and each eV higher adds the charge × 1 eV, so a negative energy needn't mean that the metal dissolves. A charge is the whole cell's, and needn't be the guest's oxidation state. Its images are corrected by Kumagai and Oba's scheme. Charges from −1 to +2 were tried. A learned potential relaxed over 100 starts in a cell, in its voids and its bonds, and at each charge r²SCAN relaxed the lowest few and some others. In cell 1 r²SCAN also started from low sites found there for W, Pt and Li. In cell 2 r²SCAN also started from low sites found there for Ge, Au and Zn. The guest replaces no atom, so a slow reaction with the film could end lower. A charge has values only if r²SCAN leaves no loose electron, hole or spin in the film in at least half of the cells, though the film's own bonds may take up or give a pair of electrons. A level under 0 or over the gap lies in a band. Two of the film's atoms count as bonded up to 0.33 Å over their covalent radii's sum, unless both are Si, Ge, B or P and they share two or more N, O or C neighbours. A bond is listed as broken or made only if their distance also changes by over 0.5 Å, and a metal's contacts with metals, Si or Ge aren't listed.", "stablest_charge_at_mid-gap": {"r²SCAN": "+1", "r²SCAN+rVV10": "+1", "PBEsol": "+1", "HSE06": "+1", "DD-PBE0": "+1"}, "its_mean_energy_of_solution_eV": {"from_its_crystal": {"r²SCAN": 1.12, "r²SCAN+rVV10": 1.04, "PBEsol": 1.06}, "from_the_free_atom": {"r²SCAN": -2.78, "r²SCAN+rVV10": -3.09, "PBEsol": -3.01, "HSE06": -2.36, "DD-PBE0": -2.4}}, "references'_moments_μB": {"the_free_atom": 1.0}, "mean_charge_levels_over_the_valence_edge_eV": {"r²SCAN": {"+2/+1": 1.75, "+1/−1": 3.34}, "r²SCAN+rVV10": {"+2/+1": 1.75, "+1/−1": 3.32}, "PBEsol": {"+2/+1": 1.25, "+1/−1": 2.98}, "HSE06": {"+2/+1": 2.62, "+1/−1": 4.17}, "DD-PBE0": {"+2/+1": 3.08, "+1/−1": 4.63}}, "methods_agree_on": {"the_stablest_charge": true, "the_sign_from_its_crystal": true, "the_sign_from_the_free_atom": true}, "by_charge": {"−1": {"mean_from_its_crystal_eV": {"r²SCAN": 3.52, "r²SCAN+rVV10": 3.43, "PBEsol": 3.28}, "mean_from_the_free_atom_eV": {"r²SCAN": -0.38, "r²SCAN+rVV10": -0.7, "PBEsol": -0.8, "HSE06": 0.58, "DD-PBE0": 0.6}, "r²SCAN_lowest_sites": {"cell 1": {"from_its_crystal_eV": 3.54, "charge_correction_in_that_eV": 0.09, "film's_bonds_changed": {"broken": {"Al–O": 1}, "made": {"Zr–O": 1}}, "neighbours_Å": "O 1.98, O 2.09, O 2.51, Zr 2.53, Zr 2.67, Al 2.76, Al 2.79", "guest's_Bader_charge_e": -0.14, "cell's_moment_μB": 0, "highest_filled_level": {"over_the_film's_valence_edge_eV": 2.51, "share_on_the_guest": 0.35}, "atoms_within_3.6_Å_of_the_guest_xyz": "O 1.89 -0.38 0.47; O 0.17 1.65 -1.27; O 0.40 -0.76 -2.36; Zr -1.82 1.61 -0.67; Al 1.42 -0.62 2.13; O -0.58 -2.46 -0.82; Zr -1.53 -0.74 2.06; Al -1.50 -1.27 -1.93; Al 1.16 -2.13 -1.36; O 0.28 0.60 2.78; O 0.32 -1.94 2.15; O -1.84 1.88 1.33; O 2.39 2.21 0.09; O -2.54 0.27 -2.07; O -3.26 -0.46 0.85; Zr 1.12 1.04 -3.06; Zr 3.54 0.47 -0.40"}, "cell 2": {"from_its_crystal_eV": 3.5, "charge_correction_in_that_eV": 0.04, "film's_bonds_changed": {"broken": {"Al–O": 6, "Zr–O": 3}, "made": {"Al–O": 6, "Zr–O": 2}}, "neighbours_Å": "O 1.84, O 1.95, O 2.01, O 2.57", "guest's_Bader_charge_e": 0.72, "cell's_moment_μB": 0, "atoms_within_3.6_Å_of_the_guest_xyz": "O -0.64 -1.72 -0.20; O 0.73 1.63 -0.78; O -0.74 1.16 1.47; O 0.06 -0.03 -2.57; Zr 0.99 -1.92 -1.57; Al 0.03 2.60 0.78; O 1.95 -2.36 0.40; O -2.53 1.15 -1.37; Zr -1.50 -0.11 2.72; Zr -0.89 2.15 -2.15; O 0.10 -1.44 2.87; O 2.56 -0.60 -1.98; Al 1.68 0.80 -2.82; O 1.78 2.77 1.17; O 3.34 1.09 0.29; O -0.96 3.41 -0.45"}}}, "0": {"mean_from_its_crystal_eV": {"r²SCAN": 2.42, "r²SCAN+rVV10": 2.33, "PBEsol": 2.33}, "mean_from_the_free_atom_eV": {"r²SCAN": -1.47, "r²SCAN+rVV10": -1.8, "PBEsol": -1.75, "HSE06": -0.78, "DD-PBE0": -0.79}, "r²SCAN_lowest_sites": {"cell 1": {"from_its_crystal_eV": 2.82, "film's_bonds_changed": {"broken": {"Zr–O": 1}, "made": {"Zr–O": 1}}, "neighbours_Å": "O 1.95, O 2.00, Zr 2.78, Al 2.92", "guest's_Bader_charge_e": 0.3, "cell's_moment_μB": 1.0, "guest's_Hirshfeld_moment_μB": 0.21, "highest_filled_level": {"over_the_film's_valence_edge_eV": 2.37, "share_on_the_guest": 0.32}, "lowest_empty_level": {"over_the_film's_valence_edge_eV": 3.46, "share_on_the_guest": 0.27}, "atoms_within_3.6_Å_of_the_guest_xyz": "O 0.20 1.44 -1.31; O 1.86 -0.71 0.26; O 0.36 0.33 2.56; O 0.42 -0.93 -2.42; Al 1.48 -0.92 1.97; Zr -1.84 1.62 -0.95; O -1.75 1.65 1.07; O -0.56 -2.46 -0.76; Zr -1.50 -1.07 2.08; Al 1.23 -2.21 -1.32; Al -1.45 -1.48 -2.06; O 0.36 -2.22 2.04; O 2.44 1.95 0.03; O -2.47 0.07 -2.16; O -3.17 -0.76 0.79; Zr 1.17 0.83 -3.15; Zr 0.92 3.29 -0.65; Al 0.90 2.05 2.67; O 0.41 3.20 1.44"}, "cell 2": {"from_its_crystal_eV": 2.02, "film's_bonds_changed": {"broken": {"Al–O": 6, "Zr–O": 3}, "made": {"Al–O": 6, "Zr–O": 2}}, "neighbours_Å": "O 1.85, O 1.96, O 2.01, O 2.56", "guest's_Bader_charge_e": 0.73, "cell's_moment_μB": 1.0, "atoms_within_3.6_Å_of_the_guest_xyz": "O -0.63 -1.72 -0.19; O 0.75 1.63 -0.79; O -0.74 1.16 1.47; O 0.06 -0.05 -2.56; Zr 0.99 -1.92 -1.55; Al 0.02 2.60 0.79; O 1.94 -2.36 0.42; O -2.53 1.16 -1.35; Zr -1.49 -0.10 2.74; Zr -0.90 2.16 -2.15; O 0.11 -1.43 2.88; O 2.57 -0.60 -1.96; Al 1.67 0.81 -2.78; O 1.77 2.78 1.17; O 3.32 1.07 0.32; O -0.95 3.42 -0.45"}}}, "+1": {"mean_from_its_crystal_eV": {"r²SCAN": 1.12, "r²SCAN+rVV10": 1.04, "PBEsol": 1.06}, "mean_from_the_free_atom_eV": {"r²SCAN": -2.78, "r²SCAN+rVV10": -3.09, "PBEsol": -3.01, "HSE06": -2.36, "DD-PBE0": -2.4}, "r²SCAN_lowest_sites": {"cell 1": {"from_its_crystal_eV": 1.45, "charge_correction_in_that_eV": 0.09, "film's_bonds_changed": "none", "neighbours_Å": "O 1.89, O 1.93, O 2.00, O 2.50, Zr 2.79", "guest's_Bader_charge_e": 0.68, "cell's_moment_μB": 0, "highest_filled_level": {"over_the_film's_valence_edge_eV": 1.16, "share_on_the_guest": 0.65}, "atoms_within_3.6_Å_of_the_guest_xyz": "O -1.68 0.69 0.52; O 1.71 -0.90 0.05; O 0.17 1.28 -1.53; O 0.34 0.17 2.47; Al 1.43 -1.08 1.81; O -0.65 -2.54 -0.86; Zr -1.86 1.51 -1.37; Zr -1.57 -1.27 1.92; O 0.35 -1.10 -2.58; O 2.40 1.72 -0.11; Al 1.16 -2.33 -1.41; O 0.29 -2.36 1.84; Al -1.50 -1.68 -2.26; O 0.29 2.94 1.27; Al 0.88 1.90 2.56; Zr 0.91 3.10 -0.82; O -2.51 -0.14 -2.35; Zr 1.14 0.62 -3.34"}, "cell 2": {"from_its_crystal_eV": 0.79, "charge_correction_in_that_eV": 0.07, "film's_bonds_changed": {"broken": {"Al–O": 6, "Zr–O": 3}, "made": {"Al–O": 6, "Zr–O": 2}}, "neighbours_Å": "O 1.85, O 1.95, O 2.00, O 2.55", "guest's_Bader_charge_e": 0.75, "cell's_moment_μB": 0, "highest_filled_level": {"over_the_film's_valence_edge_eV": 1.21, "share_on_the_guest": 0.63}, "atoms_within_3.6_Å_of_the_guest_xyz": "O -0.65 -1.72 -0.20; O 0.76 1.61 -0.80; O -0.74 1.14 1.46; O 0.05 -0.07 -2.54; Zr 0.96 -1.91 -1.52; Al 0.01 2.60 0.80; O 1.92 -2.36 0.43; O -2.53 1.15 -1.34; Zr -1.49 -0.10 2.74; Zr -0.91 2.15 -2.15; O 0.11 -1.44 2.88; O 2.57 -0.63 -1.97; Al 1.66 0.80 -2.74; O 3.30 1.05 0.33; O 1.76 2.77 1.18; O -0.93 3.43 -0.45"}}}, "+2": {"mean_from_its_crystal_eV": {"r²SCAN": 1.5, "r²SCAN+rVV10": 1.42, "PBEsol": 1.68}, "mean_from_the_free_atom_eV": {"r²SCAN": -2.4, "r²SCAN+rVV10": -2.72, "PBEsol": -2.39, "HSE06": -2.28, "DD-PBE0": -2.35}, "r²SCAN_lowest_sites": {"cell 1": {"from_its_crystal_eV": 1.77, "charge_correction_in_that_eV": 0.37, "film's_bonds_changed": {"broken": {"Zr–O": 3}, "made": {"Al–O": 1, "Zr–O": 2}}, "neighbours_Å": "O 1.91, O 1.94, O 1.94, O 1.97, O 2.32", "guest's_Bader_charge_e": 1.14, "cell's_moment_μB": 1.0, "guest's_Hirshfeld_moment_μB": 0.63, "highest_filled_level": {"over_the_film's_valence_edge_eV": -0.06, "share_on_the_guest": 0.35}, "lowest_empty_level": {"over_the_film's_valence_edge_eV": 1.84, "share_on_the_guest": 0.61}, "atoms_within_3.6_Å_of_the_guest_xyz": "O -0.12 -0.33 1.88; O 0.13 0.82 -1.75; O 1.53 -1.07 -0.52; O -1.43 1.34 0.16; O 1.25 1.92 0.36; O -0.64 -1.64 -1.92; Zr 2.30 0.95 -1.19; Al -2.76 0.01 -0.05; O -2.43 -1.78 0.07; Zr -1.29 1.64 2.24; Al -1.10 -0.09 -2.86; Zr -0.24 2.83 -1.19; Al 1.27 -0.96 2.77; Zr -1.56 -1.99 1.96; O -2.61 -0.11 1.85; O -2.83 0.05 -1.90; Zr 1.32 -2.06 -2.48; O 2.49 0.33 2.42"}, "cell 2": {"from_its_crystal_eV": 1.24, "charge_correction_in_that_eV": 0.37, "film's_bonds_changed": {"broken": {"Al–O": 6, "Zr–O": 3}, "made": {"Al–O": 6, "Zr–O": 2}}, "neighbours_Å": "O 1.87, O 1.90, O 1.95, O 1.98", "guest's_Bader_charge_e": 1.15, "cell's_moment_μB": 1.0, "guest's_Hirshfeld_moment_μB": 0.62, "highest_filled_level": {"over_the_film's_valence_edge_eV": 0.05, "share_on_the_guest": 0.33}, "lowest_empty_level": {"over_the_film's_valence_edge_eV": 1.85, "share_on_the_guest": 0.59}, "atoms_within_3.6_Å_of_the_guest_xyz": "O -0.34 -1.83 0.18; O 0.97 1.58 -0.44; O -0.41 0.89 1.68; O 0.41 -0.29 -1.92; O -2.18 1.07 -0.91; Al 0.29 2.47 1.18; Zr 1.39 -2.17 -1.14; Zr -0.65 2.21 -1.81; Al 1.95 0.67 -2.27; Zr -1.15 -0.23 3.13; O 2.90 -0.77 -1.51; O -0.66 3.38 -0.04; O 2.24 -2.48 0.86; Al -3.38 0.91 0.39; O -0.10 -2.61 -2.47"}}}}, "doubts": ["Some of these results are doubtful; see the notes after them."], "notes_on_the_results": {"doubts": ["At charge −1 in cell 2, in r²SCAN, r²SCAN+rVV10, PBEsol, HSE06 and DD-PBE0, an electron lies in the film, away from the guest.", "At charge −1 in cell 2, the film ends 0.17 eV lower in r²SCAN once the guest is taken out again, and that gain isn't counted.", "At charge 0 in cell 2, in r²SCAN, r²SCAN+rVV10, PBEsol, HSE06 and DD-PBE0, an electron lies in the film, away from the guest.", "At charge 0 in cell 2, the film ends 0.17 eV lower in r²SCAN once the guest is taken out again, and that gain isn't counted.", "At charge +1 in cell 2, the film ends 0.17 eV lower in r²SCAN once the guest is taken out again, and that gain isn't counted.", "At charge +2 in cell 2, the film ends 0.17 eV lower in r²SCAN once the guest is taken out again, and that gain isn't counted."]}, "run_times": ["the guest's starting places, by geometry alone, 2 runs: 9 to 10 s each on 4 vCPUs (AMD EPYC).", "relaxations with a learned potential, and not DFT, 16 runs (111 atoms): 3 to 19 s each on one shared H100.", "relaxations at each charge, in r²SCAN at the searches' cutoff, in our DFT code, 2 runs (111 atoms): 80 to 87 s each on one H200.", "relaxations at each charge, in r²SCAN at the searches' cutoff, in our DFT code, 9 runs (111 atoms): 129 to 462 s each on 4 vCPUs (AMD EPYC).", "single points in r²SCAN, then r²SCAN+rVV10, then PBEsol, with the search for lower states, in our DFT code, 10 runs (110 to 111 atoms): 90 to 387 s each on 8 vCPUs (AMD EPYC).", "single points in HSE06, then DD-PBE0, with the search for lower states, in our DFT code, 10 runs (110 to 111 atoms): 14 to 46 s each on one H200.", "relaxations of the film with the guest taken out, in r²SCAN at the searches' cutoff, in our DFT code, 2 runs (110 atoms): 302 to 368 s each on 4 vCPUs (AMD EPYC).", "single points in r²SCAN, with the search for lower states, in our DFT code, 2 runs (110 atoms): 73 to 286 s each on 8 vCPUs (AMD EPYC).", "the free atom in r²SCAN, in our DFT code (1 atoms): 21 s on 8 vCPUs (AMD EPYC).", "the free atom in r²SCAN+rVV10, in our DFT code (1 atoms): 31 s on 8 vCPUs (AMD EPYC).", "the free atom in PBEsol, in our DFT code (1 atoms): 10 s on 8 vCPUs (AMD EPYC).", "the free atom in HSE06, in our DFT code (1 atoms): 35 s on 8 vCPUs (AMD EPYC).", "the free atom in DD-PBE0, in our DFT code (1 atoms): 70 s on 8 vCPUs (AMD EPYC).", "the guest's own crystal, relaxed in r²SCAN, in our DFT code (1 atoms): 8 s on 8 vCPUs (AMD EPYC).", "the guest's own crystal, relaxed in r²SCAN+rVV10, in our DFT code (1 atoms): 10 s on 8 vCPUs (AMD EPYC).", "the guest's own crystal, relaxed in PBEsol, in our DFT code (1 atoms): 7 s on 8 vCPUs (AMD EPYC)."]}